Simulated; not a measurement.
{"series": "CH2C(O)CHCC*, on the clean faces of conductors", "what_changes": "the face", "about": "These values are gathered from the members' own records, and the series may have further members that aren't given here. A pair of members is compared in the methods that have both. The methods disagree on it if two put it in opposite orders, each by more than any stated margin, and it's otherwise too close to tell if one is within that margin. Signs are counted likewise. A percentage is null where the mean size is within the margin. Agreement between methods doesn't show that they're right.", "quantities": [{"quantity": "the energy of 5 CH4(g) + H2O(g) → CH2C(O)CHCC* + 9.5 H2(g), in eV", "methods_and_checks": ["Plane-wave PAW DFT. rev-vdW-DF2 made the structures and vibrations, from starts that learned potentials proposed, and r²SCAN+rVV10, optB88-vdW and RPBE are single points on those structures. optB88-vdW is close kin to rev-vdW-DF2, so their agreement shows little, and RPBE has no dispersion, so it binds large fragments too weakly. A star marks what is adsorbed. Each fragment is alone in its cell on a clean face, where a film that grows is crowded and rough. Energies are electronic, with no zero-point energy unless they say so. Against 9 binding energies of H, O and small molecules on Ru, Rh and Ir, derived from measurements, the mean absolute error was 0.33 eV (29% of the mean size) in rev-vdW-DF2, 0.49 (43%) in r²SCAN+rVV10, 0.33 (29%) in optB88-vdW and 0.29 (25%) in RPBE. In rev-vdW-DF2, all of them were too strong. RPBE's error is mostly that of NH₃ and two alkanes, which it binds too weakly or not at all. In rev-vdW-DF2, 7 differences between them of over 0.2 eV (0.61 on average) were 25% off, and 100% had the right sign. So rev-vdW-DF2 missed our pass mark (0.2 eV and 25%, with differences under 50% off and 85% right in sign). Trends between faces are barely tested. No measured case had a halogen, a precursor or a large ligand, or was on Mo or a compound."], "members": [{"member": "Co(0001)", "rev-vdW-DF2": 6.04, "r²SCAN+rVV10": 6.98, "optB88-vdW": 6.1, "RPBE": 8.32}, {"member": "CoSi₂(111)", "rev-vdW-DF2": 6.55, "r²SCAN+rVV10": 7.1, "optB88-vdW": 6.46, "RPBE": 8.45}, {"member": "NiAl(100)", "rev-vdW-DF2": 4.13, "r²SCAN+rVV10": 4.72, "optB88-vdW": 3.92, "RPBE": 6.01}, {"member": "Rh(100)", "rev-vdW-DF2": 4.86, "r²SCAN+rVV10": 5.25, "optB88-vdW": 4.92, "RPBE": 7.0}, {"member": "Ru(10-11)", "rev-vdW-DF2": 4.28, "r²SCAN+rVV10": 4.71, "optB88-vdW": 4.4, "RPBE": 6.5}, {"member": "RuAl(110)", "rev-vdW-DF2": 5.25, "r²SCAN+rVV10": 5.72, "optB88-vdW": 5.31, "RPBE": 7.37}, {"member": "ScSi(010)", "rev-vdW-DF2": 5.04, "r²SCAN+rVV10": 5.79, "optB88-vdW": 4.77, "RPBE": 6.85}], "agreement": {"margin": 0.05, "all methods but RPBE": {"on_each_member's_sign": {"agree": 7, "disagree": 0}, "on_each_pair's_order": {"agree": 18, "disagree": 2, "too_close_to_tell": 1}}, "all methods": {"on_each_member's_sign": {"agree": 7, "disagree": 0}, "on_each_pair's_order": {"agree": 18, "disagree": 2, "too_close_to_tell": 1}}, "r²SCAN+rVV10 against rev-vdW-DF2": {"on_each_member's_sign": {"agree": 7, "disagree": 0}, "on_each_pair's_order": {"agree": 19, "disagree": 1, "too_close_to_tell": 1}, "mean_difference": 0.589, "mean_absolute_difference_as_percent_of_the_mean_size": 11.4, "mean_absolute_difference_in_changes_between_members_as_percent_of_their_mean_size": 21.6}, "optB88-vdW against rev-vdW-DF2": {"on_each_member's_sign": {"agree": 7, "disagree": 0}, "on_each_pair's_order": {"agree": 20, "disagree": 1}, "mean_difference": -0.0386, "mean_absolute_difference_as_percent_of_the_mean_size": 2.4, "mean_absolute_difference_in_changes_between_members_as_percent_of_their_mean_size": 16.7}, "RPBE against rev-vdW-DF2": {"on_each_member's_sign": {"agree": 7, "disagree": 0}, "on_each_pair's_order": {"agree": 20, "disagree": 1}, "mean_difference": 2.05, "mean_absolute_difference_as_percent_of_the_mean_size": 39.7, "mean_absolute_difference_in_changes_between_members_as_percent_of_their_mean_size": 20.9}}}]}